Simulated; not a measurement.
{"reaction": "[As(OH)₃] + H₃PO₄ ⇌ [As(H₂PO₄)(OH)₂] + H₂O", "what": "Exchange of hydroxide, oxide or water for H₃PO₄, to give As(III) with 1 × phosphate, at a net charge of 0", "ligand": {"name": "phosphate", "as_a_neutral_molecule": "H₃PO₄", "SMILES_without_its_movable_protons,_and_with_its_donors_numbered": "[O-:1]P([O-:2])([O-:3])=[O:4]"}, "about": "An equilibrium in water at 25 °C and infinite dilution, of the sort that decides what wet etches, cleans and polishes dissolve and keep in solution. A complex here has one central atom, and is given in its lowest form found, with whatever number of bound waters that has. Ions and ligands are crossed to fill series, so many of these species would really precipitate, polymerise or react further, or form too slowly to be seen, and none of that is considered.", "series": ["Exchange of hydroxide, oxide or water for H₃PO₄, to give M(III) with 1 × phosphate, at a net charge of 0", "Exchange of hydroxide, oxide or water for L, with a charge of 0, to give As(III) with 1 × L, at a net charge of 0", "Exchange of hydroxide, oxide or water for H₃PO₄, to give As(III) with n × phosphate, at a net charge of 0", "Exchange of hydroxide, oxide or water for H₃PO₄, to give As(III) with 1 × phosphate, at a net charge of q"], "method": {"solvent": "There are two models of the water, both inside a continuum. The fuller one gives each solute 12 explicit outer waters, beyond any that are bound to its centre. The other has no outer waters. The continuum has no hydrogen bonds, and hydrates small or highly charged ions too weakly, so without outer waters a reaction that neutralises charge is often too favourable by many powers of ten.", "structures": "The learned potential OrbMol-v2, with a cheap continuum and corrections from DFT, searched the number of bound waters, the donors, the protons' places, the shape and the conformation. The lowest forms were then relaxed in B3LYP-D4 by PySCF, in C-PCM water with SMD's radii, with def2-SVP on H to F, def2-TZVP on heavier atoms (less the main groups' f functions), and diffuse functions on N, chalcogens and halogens. They were ranked by their free energy in ωB97M-V, the main method, less 8 kJ/mol for each bound water, which is our estimate of its gain from outer waters. The lowest was given outer waters, as were any close second and any likely form with one or two more bound waters, which may last only among outer ones. The lowest of those was then taken, by that method and the potential's vibrations, or by DFT's own where those were in doubt. It's used in every method. The model with no outer waters uses the form from which that cluster was begun, which needn't be its own lowest. Except under its clusters, a species is described below as it is with no outer waters.", "outer_waters": "The learned potential searched about 250 arrangements of the outer waters on that form, and B3LYP-D4 relaxed the whole of the likeliest cluster in which the solute keeps its protons and ligands. Its vibrations are from one-sided differences of DFT's forces, less the potential's estimate of their anharmonic error. A solute X has the chemical potential of X(H₂O)₁₂, less that of (H₂O)₁₂ at a twelfth of the liquid's concentration. One minimum so stands for the liquid's many arrangements. Bound waters may come off as it relaxes, which leaves more than 12 outer ones, and those further ones are subtracted at water's own chemical potential. The solute's conformation isn't searched again among the waters, so it may keep an inner hydrogen bond that they would really open. A free ligand, or an ion with only water's ligands, usually has the mean of two or three independent searches. Any CCSD(T) value with outer waters is ωB97M-V's, plus what CCSD(T) changes in the reaction without them, in which each proton is for this counted as H₃O⁺ less H₂O. There is none if a species has another form among the waters.", "free_energies": "All methods share the terms for nuclear motion: a rigid rotor with B3LYP-D4's unscaled harmonic vibrations, from differences of its forces, with Grimme's free-rotor entropy for modes under about 100 cm⁻¹. Small imaginary wavenumbers, which waters' nearly free turns often give, count as real. The terms include the spin's multiplicity and the symmetry number, which for a complex and its clusters is that of its donors on the nearest ideal polyhedron, halved if it's chiral and its ligand isn't. A linear complex has the whole molecule's, if that is larger. Other forms, conformers and orbital degeneracy aren't counted. Solutes are at 1 mol/L, and water is the pure liquid.", "energies": "Final energies are single points by PySCF, in the def2-TZVPD basis with density fitting, in SMD's continuum of water at 25 °C, with SMD18's radii for Br and I and at least 2 Å for each metal. Elements past Kr have def2's scalar-relativistic core potentials, and there is no other relativity, no spin–orbit coupling and no counterpoise correction. The second continuum is C-PCM, with 1.2 times the van der Waals radii (1.32 Å for H, and at least 2.4 Å for metals) and no surface tensions. The values in a vacuum are on the same structures. There most ions with two or more negative charges don't bind their last electrons, which only the basis holds in. CCSD(T) is a composite estimate of its basis limit in a vacuum, with ωB97M-V's solvation energy added: Hartree–Fock in quadruple zeta, MP2's correlation extrapolated from triple and quadruple zeta (both by PySCF), and Psi4's DLPNO-CCSD(T) less its local MP2 in triple zeta, with its normal cut-offs, but for a tight one on pairs and looser ones on triples. The bases are jun-cc-pV(n+d)Z for H, B to F and Al to Cl, cc-pwCVnZ for the d block, and aug-cc-pwCVnZ less its highest diffuse shell for the heavier p block, with core potentials from Cu on. The d block's outer cores and the heavier p block's d shells are correlated, and other cores are frozen. On 14 small reactions of ours, the local approximation was 0.014 eV (0.6% of their mean size) from canonical CCSD(T) on average, and at most 0.04 eV (3%), and bound every complex a little too weakly.", "water": "With outer waters, a water molecule's chemical potential is the step from (H₂O)₁₂ to (H₂O)₁₃, by the means of about 16 searches of each. Without them, it's that of one molecule in the continuum, at 55.34 mol/L.", "properties": "Charges, spins and Wiberg's bond orders are of ωB97M-V's orbitals in SMD, in intrinsic atomic orbitals that are built on the free atoms' Hartree–Fock orbitals. The frontier levels are that calculation's too, where the lowest empty one is often a diffuse state, and the dipole is about the centre of mass.", "tests": "Of 464 species that were searched again with twice the starts, 13 came out over 14 kJ/mol lower with outer waters, which is 2.5 powers of ten in a constant, and 13 as much higher. The largest fall was 25 kJ/mol. Of 925 searches of outer waters on ions that had several, 1 ended over 25 kJ/mol above their middle one, or the lower of two. Such a stray is left out, but wouldn't be noticed in a complex with a ligand, which nearly always has only one. In 189 reactions with no outer waters, ωB97M-V/def2-QZVPPD was 2.9 kJ/mol from the main method on average (4.2% of their free energies' mean size). In 189 reactions with no outer waters, ωB97M-V by Psi4 was 0.9 kJ/mol from the main method on average (1.3% of their free energies' mean size).", "runs": "The runs below include those on rival forms, whose warnings needn't apply to the forms that are used."}, "doubts": ["Some of these results are doubtful; see the notes after them."], "results": [{"model": "with 12 outer waters", "equation": "[As(OH)₃] + H₃PO₄ ⇌ [As(H₂PO₄)(OH)₂] + H₂O", "known_error": "We found too few measured constants of this sort to check it. As a rough guide, this is the check of our binding constants. Against 553 binding constants that were measured, or follow from measured constants, ωB97M-V's values with 12 outer waters were 2.5 powers of ten off on average (50% of their mean size), with a mean error of +1.8.", "scatter": "Independent searches of one solute's outer waters scatter by about 6 kJ/mol, which here is a standard deviation of about 1.3 in the value.", "log₁₀ K of exchange": {"ωB97M-V": -2.6, "PBE0-D3(BJ)": -4.2, "r²SCAN-D4": -5.3, "CCSD(T)": -2.4}, "agreement": "The 4 methods agree in sign, and span 2.9, or 112% of ωB97M-V's value. They share the structures and the model of the water, whose errors aren't in that spread."}, {"model": "with no outer waters", "equation": "[As(OH)₃] + H₃PO₄ ⇌ [As(H₂PO₄)(OH)₂] + H₂O", "known_error": "We found too few measured constants of this sort to check it. As a rough guide, this is the check of our binding constants. Against 553 binding constants that were measured, or follow from measured constants, ωB97M-V's values with no outer waters were 9.3 powers of ten off on average (185% of their mean size), with a mean error of +9.3.", "log₁₀ K of exchange": {"ωB97M-V": 0.2, "PBE0-D3(BJ)": 0.3, "r²SCAN-D4": -0.2, "LC-ωPBE-D3(BJ)": 0.0, "CCSD(T)": 0.5}, "agreement": "The 5 methods differ in sign, and span 0.7. They share the structures and the model of the water, whose errors aren't in that spread.", "in_another_continuum": {"ωB97M-V in C-PCM": -1.3}}], "free_energy's_parts_kJ_per_mol": {"ωB97M-V energy in a vacuum": -13.2, "ωB97M-V SMD solvation": -16.3, "B3LYP-D4 nuclear motion, with spin and symmetry": 28.1, "total with no outer waters": -1.4, "ωB97M-V change to the model with outer waters": 16.4, "total with 12 outer waters": 14.9}, "species": [{"species": "[As(OH)₃]", "spin": "singlet", "coordination_number": 3, "shape": "trigonal pyramidal", "bonds_to_the_centre": [{"donor": "OH", "B3LYP-D4_lengths_Å": [1.812, 1.813, 1.828], "ωB97M-V_bond_orders": [0.8, 0.8, 0.78]}], "ωB97M-V_charges_e": {"As": 1.37, "OH, on average": -0.46}, "most_positive_proton": {"on": "O", "ωB97M-V_charge_e": 0.409, "B3LYP-D4_bond_length_Å": 0.972}, "ωB97M-V_levels_eV": {"highest filled": -9.867, "lowest empty": 1.275}, "ωB97M-V_dipole_D": 6.51, "ωB97M-V_SMD_solvation_energy_kJ_per_mol": -93.2, "CCSD_T1_diagnostic": 0.0151, "B3LYP-D4_zero_point_energy_kJ_per_mol": 103.4, "B3LYP-D4_symmetric_stretch_of_the_bonds_to_the_centre_cm⁻¹": 636, "symmetry_number": 3, "searched": {"relaxations by the learned potential": 264, "constitutions ranked by DFT": 7, "forms that DFT began to relax": 8}, "its_clusters_with_outer_waters": [{"hydrogen_bonds_given_to_the_outer_waters": 3, "hydrogen_bonds_taken_from_them": 4, "ωB97M-V_charge_on_them_e": 0.0, "B3LYP-D4_bonds_to_the_centre_Å": {"OH": [1.79, 1.818, 1.839]}, "ωB97M-V_chemical_potential_less_that_with_no_outer_waters_kJ_per_mol": 15.4}, {"hydrogen_bonds_given_to_the_outer_waters": 3, "hydrogen_bonds_taken_from_them": 3, "ωB97M-V_charge_on_them_e": 0.01, "B3LYP-D4_bonds_to_the_centre_Å": {"OH": [1.804, 1.807, 1.829]}, "ωB97M-V_chemical_potential_less_that_with_no_outer_waters_kJ_per_mol": 18.3}, {"hydrogen_bonds_given_to_the_outer_waters": 3, "hydrogen_bonds_taken_from_them": 4, "ωB97M-V_charge_on_them_e": -0.03, "B3LYP-D4_bonds_to_the_centre_Å": {"OH": [1.805, 1.807, 1.829]}, "ωB97M-V_chemical_potential_less_that_with_no_outer_waters_kJ_per_mol": 13.8}]}, {"species": "H₃PO₄", "spin": "singlet", "the_ligands'_movable_protons_are_on": {"phosphoryl O": 3}, "most_positive_proton": {"on": "O", "ωB97M-V_charge_e": 0.447, "B3LYP-D4_bond_length_Å": 0.974}, "ωB97M-V_most_negative_donor's_charge_e": -1.07, "ωB97M-V_levels_eV": {"highest filled": -11.411, "lowest empty": 0.732}, "ωB97M-V_dipole_D": 5.22, "ωB97M-V_SMD_solvation_energy_kJ_per_mol": -77.8, "CCSD_T1_diagnostic": 0.0125, "B3LYP-D4_zero_point_energy_kJ_per_mol": 125.3, "symmetry_number": 1, "searched": {"relaxations by the learned potential": 176, "constitutions ranked by DFT": 1, "forms that DFT began to relax": 5}, "its_clusters_with_outer_waters": [{"hydrogen_bonds_given_to_the_outer_waters": 3, "hydrogen_bonds_taken_from_them": 3, "ωB97M-V_charge_on_them_e": 0.23, "ωB97M-V_chemical_potential_less_that_with_no_outer_waters_kJ_per_mol": -22.8}, {"hydrogen_bonds_given_to_the_outer_waters": 3, "hydrogen_bonds_taken_from_them": 5, "ωB97M-V_charge_on_them_e": 0.2, "ωB97M-V_chemical_potential_less_that_with_no_outer_waters_kJ_per_mol": -31.6}, {"hydrogen_bonds_given_to_the_outer_waters": 3, "hydrogen_bonds_taken_from_them": 4, "ωB97M-V_charge_on_them_e": 0.23, "ωB97M-V_chemical_potential_less_that_with_no_outer_waters_kJ_per_mol": -32.0}]}, {"species": "[As(H₂PO₄)(OH)₂]", "spin": "singlet", "coordination_number": 3, "shape": "trigonal pyramidal", "bonds_to_the_centre": [{"donor": "phosphoryl O of H₂PO₄", "B3LYP-D4_lengths_Å": [1.892], "ωB97M-V_bond_orders": [0.65]}, {"donor": "OH", "B3LYP-D4_lengths_Å": [1.813, 1.813], "ωB97M-V_bond_orders": [0.82, 0.82]}], "ωB97M-V_charges_e": {"As": 1.44, "H₂PO₄": -0.68, "OH, on average": -0.38}, "the_ligands'_movable_protons_are_on": {"phosphoryl O": 2}, "most_positive_proton": {"on": "O", "ωB97M-V_charge_e": 0.424, "B3LYP-D4_bond_length_Å": 0.974}, "ωB97M-V_levels_eV": {"highest filled": -10.769, "lowest empty": 0.953}, "ωB97M-V_dipole_D": 14.48, "ωB97M-V_SMD_solvation_energy_kJ_per_mol": -156.5, "CCSD_T1_diagnostic": 0.0146, "B3LYP-D4_zero_point_energy_kJ_per_mol": 175.7, "symmetry_number": 1, "searched": {"relaxations by the learned potential": 660, "constitutions ranked by DFT": 38, "forms that DFT began to relax": 18}, "other_forms": [{"form": "[As(H₂PO₄)(OH)₂(H₂O)]", "spin": "singlet", "shape": "seesaw", "donors": {"phosphoryl O of H₂PO₄": 1, "OH": 2, "H₂O": 1}, "the_ligands'_movable_protons_are_on": {"phosphoryl O": 2}, "free_energy_above_it_with_no_outer_waters_kJ_per_mol": {"ωB97M-V": 15.6, "PBE0-D3(BJ)": 15.5, "r²SCAN-D4": 13.4, "LC-ωPBE-D3(BJ)": 18.3}}], "B3LYP-D4_harmonic_wavenumbers_cm⁻¹": "53 156 186 232 236 265 309 315 346 369 400 479 480 550 577 615 641 658 854 889 906 984 1029 1153 1168 1280 3370 3388 3742 3744", "B3LYP-D4_atoms_Å": "As 0.000 0.000 0.000; O 2.741 -0.425 2.093; P 2.792 -1.193 0.705; O 1.292 -1.358 0.258; O 3.450 -0.209 -0.351; O 3.554 -2.447 0.815; O 1.117 1.114 -0.894; O 0.387 0.883 1.535; H 1.984 0.213 2.134; H 2.801 0.465 -0.678; H 0.930 1.073 -1.849; H -0.276 0.667 2.216", "its_clusters_with_outer_waters": [{"hydrogen_bonds_given_to_the_outer_waters": 3, "hydrogen_bonds_taken_from_them": 5, "ωB97M-V_charge_on_them_e": 0.08, "B3LYP-D4_bonds_to_the_centre_Å": {"phosphoryl O of H₂PO₄": [1.907], "OH": [1.782, 1.803]}, "ωB97M-V_chemical_potential_less_that_with_no_outer_waters_kJ_per_mol": -5.6}], "the_first_cluster's_B3LYP-D4_atoms_Å": "As 0.000 0.000 0.000; O 1.515 1.403 2.761; P 2.525 0.993 1.597; O 1.646 0.912 0.311; O 3.494 2.196 1.428; O 3.272 -0.260 1.898; O -0.681 1.377 -0.903; O -0.747 0.496 1.564; H 0.577 1.182 2.519; H 3.041 3.105 1.200; H -0.346 1.309 -1.847; H -0.839 -0.318 2.166; O 3.263 -1.853 -0.434; H 2.520 -2.460 -0.291; H 3.309 -1.325 0.394; O 2.366 4.382 0.826; H 2.369 5.003 1.571; H 1.400 4.194 0.636; O 0.458 1.075 -3.298; H 1.279 0.579 -3.047; H -0.026 0.482 -3.894; O -0.742 -1.545 3.176; H 0.145 -1.942 2.959; H -1.413 -2.252 3.022; O -2.692 -3.451 2.777; H -2.783 -3.694 1.841; H -2.498 -4.289 3.226; O 2.099 -2.893 5.470; H 2.915 -2.530 5.848; H 1.395 -2.232 5.694; O 1.767 -2.483 2.741; H 2.000 -2.650 3.684; H 2.310 -1.710 2.473; O 1.700 1.191 5.562; H 1.704 1.325 4.592; H 1.346 2.016 5.927; O 2.793 -0.158 -2.571; H 2.918 -0.769 -1.804; H 3.243 -0.589 -3.313; O -0.197 3.872 0.263; H -0.724 3.712 1.079; H -0.291 3.023 -0.224; O 0.087 -1.059 5.817; H -0.308 -1.183 4.924; H 0.599 -0.220 5.753; O -1.770 2.966 2.384; H -1.419 3.105 3.276; H -1.490 2.055 2.143"}], "notes_on_the_results": {"doubts": ["[As(OH)₃]: In a cluster with outer waters: It has an imaginary wavenumber of 101i cm⁻¹, which was counted as real, so it may not be a minimum."]}, "run_times": ["a search by a learned potential (OrbMol-v2, with a cheap continuum), with single points by B3LYP-D4 in C-PCM water in PySCF, 3 runs (3 to 8 atoms): 18 to 64 s each on 8 vCPUs (AMD EPYC).", "relaxation of the likeliest forms by B3LYP-D4 in C-PCM water, in PySCF, 4 runs (3 to 10 atoms): 17 to 152 s each on 4 vCPUs (AMD EPYC).", "a search by a learned potential (OrbMol-v2, with a cheap continuum), with single points and forces by B3LYP-D4 in C-PCM water in PySCF (10 atoms): 76 s on 8 vCPUs (AMD EPYC).", "vibrations by B3LYP-D4 in C-PCM water, in PySCF, 3 runs (3 to 8 atoms): 5 to 113 s each on 4 vCPUs (AMD EPYC).", "def2-TZVPD single points in PySCF, in four functionals in SMD water, and in ωB97M-V also in C-PCM and a vacuum, 13 runs (3 to 15 atoms): 11 to 319 s each on 4 vCPUs (AMD EPYC, Intel Xeon).", "a search for forms with more bound waters by a learned potential (OrbMol-v2, with a cheap continuum), with single points by B3LYP-D4 in C-PCM water in PySCF (10 atoms): 20 s on 8 vCPUs (AMD EPYC).", "a search of outer waters by a learned potential (OrbMol-v2, with a cheap continuum), 8 runs (43 to 51 atoms): 526 to 936 s each on 32 vCPUs (AMD EPYC, Intel Xeon).", "relaxation with outer waters by B3LYP-D4 in C-PCM water, in PySCF, 8 runs (43 to 51 atoms): 388 to 2,582 s each on 16 vCPUs (AMD EPYC, Intel Xeon).", "vibrations with outer waters by B3LYP-D4 in C-PCM water, in PySCF, 8 runs (43 to 48 atoms): 1,288 to 1,889 s each on 32 vCPUs (AMD EPYC, Intel Xeon).", "def2-TZVPD single points in PySCF, in three functionals in SMD water, 8 runs (43 to 51 atoms): 483 to 973 s each on 16 vCPUs (AMD EPYC, Intel Xeon).", "a search by a learned potential (OrbMol-v2, with a cheap continuum), with single points by B3LYP-D4 in C-PCM water in PySCF (15 atoms): 98 s on 16 vCPUs (Intel Xeon).", "relaxation of the likeliest forms by B3LYP-D4 in C-PCM water, in PySCF, 3 runs (15 atoms): 179 to 381 s each on 8 vCPUs (AMD EPYC, Intel Xeon).", "a search by a learned potential (OrbMol-v2, with a cheap continuum), with single points and forces by B3LYP-D4 in C-PCM water in PySCF, 2 runs (15 atoms): 178 to 228 s each on 16 vCPUs (AMD EPYC, Intel Xeon).", "vibrations by B3LYP-D4 in C-PCM water, in PySCF, 2 runs (12 to 15 atoms): 118 to 208 s each on 16 vCPUs (AMD EPYC, Intel Xeon)."]}